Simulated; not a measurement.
{"formula": "CuNiFeF6", "space_group": "P4_2nm", "property": "refractive index and optical absorption", "method": {"name": "r²SCAN+U by independent particles, moved to HSE06's gap, without excitons, local fields, phonons or spin–orbit coupling", "program": "dft", "known_error": "We have no test on magnets, and in our tests on 54 other crystals with direct gaps over 1.2 eV, it missed the refractive index measured below the gap by 3% on average."}, "notes": ["HSE06 can hold up moments and open a false gap in a compound that is really a metal, as many with one d electron or a mixed valence are.", "The onsets share the error of HSE06's gap. In our tests on 44 magnetic insulators of 3d metals, HSE06 missed the measured gap, mostly an edge of absorption, by 0.7 eV on average, and was usually too wide.", "Coordinates of k are in the reciprocal axes of the conventional cell.", "The remaining notes are on the crystal's structure and ground state.", "r²SCAN+U can choose the wrong magnetic order, or give one to a crystal that really has none."], "caution": "Some of these results are doubtful; see the notes after them.", "structure": {"cell": {"a": 4.628, "c": 9.636}, "sites": [["Cu", "2a", 0, 0, 0], ["Ni", "2a", 0, 0, 0.3343], ["Fe", "2a", 0, 0, 0.6677], ["F", "4c", 0.2028, 0.2028, 0.497], ["F", "4c", 0.1978, 0.1978, 0.1735], ["F", "4c", 0.2007, 0.2007, 0.8323]], "relaxed_in": "r²SCAN+U (U = 2.4 eV on Ni and 2.5 eV on Fe)", "starting_structure": "a calculated one from the Alexandria database"}, "values": {"refractive_index_at_long_wavelengths": 2.05, "electronic_permittivity": 4.2, "refractive_index_at_589_nm": 0.95, "refractive_index_at_589_nm_by_polarisation": {"across c": 1.05, "along c": 0.74}, "birefringence_at_long_wavelengths": 0.215, "birefringence_at_589_nm": 0.312, "abbe_number": null, "onset_of_direct_absorption_at_1_per_μm_eV": 1.29, "onset_above_band_gap_eV": 0.01, "onset_of_direct_absorption_at_10_per_μm_eV": 1.3, "direct_absorption_at_589_nm_per_μm": 1.6, "efficiency_of_an_ideal_solar_cell_0.5_μm_thick_by_direct_absorption_percent": 18.7}, "ground_state": {"method": "r²SCAN+U", "program": "dft", "energy_above_hull_meV_per_atom": 29, "magnetic_order": "ferrimagnetic"}, "notes_on_the_results": {"notes": ["Every transition is moved up by 0.96 eV, which makes the least direct gap 1.29 eV, as in HSE06. That is also its band gap, to within 0.02 eV.", "The transition across r²SCAN+U's least direct gap, at a point near k = (0.38, 0.38, 0.5), is weak: its Kane energy 2|p|²/m is 0.05 eV, as a mean over polarisations (0.02 across c and 0.11 along c). No transition at that point up to 3.0 eV higher has a mean Kane energy of 1 eV. But absorption is strong just above that gap, so the transition across the least direct gap doesn't describe the edge.", "Up to 8 eV, the mean ε₂, smoothed by 0.1 eV, has peaks of 11 at 1.4 eV, 0.42 at 4.6 eV and 0.85 at 6.9 eV.", "Light of 589 nm lies above the direct gap, so the index there is the real part of a complex one, which we haven't tested and which can change fast with the wavelength. The mean index rises by 0.8922 from 656 to 486 nm, for an Abbe number of -0.1, which doesn't count, since the crystal absorbs at or near those wavelengths.", "The mean indices, the absorption, its onsets and the efficiency are from n and k averaged over the three principal polarisations, whose permittivities are the eigenvalues of the complex tensor. The electronic permittivity is the mean of those eigenvalues in the static limit, and so needn't be the mean index squared. At 589 nm the three polarisations have indices of 0.74, 1.05 and 1.05, and coefficients 4πk/λ of 2.2, 1.2 and 1.2 per μm. Where the polarisations differ much, a real film or powder can be far from their mean, depending on its grains' size and orientation.", "Sunlight (AM1.5G) offers 36.6 mA/cm² above the band gap of 1.27 eV, of which a film 500 nm thick on a mirror, with no reflection at its front, absorbs 21.1. With only the radiative loss of a perfect absorber with that gap, a film's efficiency would be 18.7%. That is as uncertain as the absorption near the edge.", "At photon energies where a polarisation has a negative ε₁ and an ε₂ under 0.05, it reflects light and hardly absorbs it, so its k counts as zero in the absorption, the onsets and the efficiency. That holds for a uniform film, and for these smeared lines, which have no far tails. Lines with tails could absorb much of that light, and so could a film of very fine grains, unless all three ε₁ are negative. Counting that k would raise the efficiency from 18.7 to 22.0%.", "The shift exceeds the gap that it corrects, so the strength of the absorption near the edge is uncertain. Where that absorption is strong, the index is uncertain too, even at long wavelengths. In a magnet one shift for all transitions is crude, and those within an ion's own shell, which colour many such crystals, are missing.", "The remaining notes are on the crystal's structure and ground state.", "The crystal has moments on Cu, which has no U, and in our tests on such compounds so narrow a gap in r²SCAN+U was typically a seventh of HSE06's."]}, "run_times": {"this_property": ["HSE06 single point with band energies (18 atoms, 75 k-points, bands at 7 k-points, spin-polarised): 66 s on 16 vCPUs (AMD EPYC).", "r²SCAN+U single point with independent-particle optics (18 atoms, 200 k-points, 166 bands, k·p interpolation between the k-points, spin-polarised): 3.3 min on 4 vCPUs (AMD EPYC).", "r²SCAN+U single point with independent-particle optics (18 atoms, 200 k-points, 1 k-point for the optics, 41 empty bands, spin-polarised): 3.1 min on 4 vCPUs (AMD EPYC).", "Together these used 43 vCPU-minutes."]}}